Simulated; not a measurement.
{"formula": "K5NpO6", "space_group": "C2/m", "property": "band gap", "method": {"name": "HSE06, without phonons or spin–orbit coupling, but for the values that name the coupling", "program": "dft", "known_error": "In our three tests on gaps that end in an empty f level, HSE06 without spin–orbit coupling lay 0 to 1.1 eV above the measured optical gap."}, "notes": ["The change that spin–orbit coupling makes to the gap is from HSE06 made self-consistent with it.", "Coordinates of k are in the reciprocal axes of the conventional cell."], "values": {"band_gap_eV": 3.35, "gap_type": "indirect, but nearly direct", "valence_top_at": "zone-boundary point k = (0, 0, 0.5)", "conduction_bottom_at": "zone-boundary point k = (0, 1, 0.5)", "least_direct_gap_eV": 3.37, "least_direct_gap_at": "zone-boundary point k = (0, 0, 0.5)", "band_gap_with_spin_orbit_eV": 2.96, "least_direct_gap_with_spin_orbit_eV": 2.97}, "structure": {"cell": {"a": 6.505, "b": 11.114, "c": 6.352, "beta": 110.52}, "sites": [["K", "2a", 0, 0, 0], ["K", "4g", 0, 0.3294, 0], ["K", "4h", 0, 0.1659, 0.5], ["Np", "2d", 0, 0.5, 0.5], ["O", "4i", 0.3132, 0, 0.6952], ["O", "8j", 0.1953, 0.3707, 0.7014]], "relaxed_in": "r²SCAN", "starting_structure": "a calculated one from the Alexandria database"}, "ground_state": {"method": "r²SCAN", "program": "dft", "energy_above_hull_meV_per_atom": 0, "band_gap_eV": 1.61, "band_gap_with_spin_orbit_eV": 1.28, "magnetic_order": "none"}, "run_times": {"this_property": ["HSE06 single point with band energies, 2 runs (12 atoms): 37 s (3×3×3 k-mesh, bands at 2 k-points) and 5.4 min (40 k-points, bands at 3 k-points) on 16 vCPUs (AMD EPYC).", "HSE06+SOC single point with band energies (12 atoms, 3×3×3 k-mesh, bands at 2 k-points): 3.7 min on 16 vCPUs (AMD EPYC).", "Together these used 2.6 vCPU-hours."]}}